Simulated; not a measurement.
{"formula": "Cs3K2AuBi2", "space_group": "R-3m", "property": "orbital make-up of the electronic states", "method": {"name": "r²SCAN+rVV10, with Löwdin's projections of the states", "program": "our DFT code", "known_error": "In our tests on 61 crystals, our DFT code and VASP agreed within 0.05 eV on a centre and 1 point on a share nine times in ten, but another choice of orbitals often changes a share by 10 to 60% of itself, and typically moves a centre by 0.1 eV, or by 0.3 for an early metal's d and 0.7 for a metal's p."}, "notes": ["Our DFT code projects the states on free atoms' orbitals, made orthogonal by Löwdin's method, and our own script averages over energy, so counts and shares are approximate.", "A shell's centre is the mean energy of the middle 80% of its filled states, over all its element's atoms, and its marks are the means around their 10% and 90% points. Its count includes its share of the bonds, so a formally empty shell has one too.", "The shares of the highest filled and the lowest empty state are means over any states that are degenerate with them. Those within 0.3 eV can differ, since a flatter band nearby can outweigh that state.", "The empty d shell of Cs isn't projected on, so the other atoms' shares take in part of that weight.", "These states are calculated without spin–orbit coupling, which would split Au 5d, Bi 6p and Cs 5p.", "The remaining notes are on the crystal's structure and ground state.", "Without spin–orbit coupling, the gap in r²SCAN+rVV10 of a compound of Pb, Bi or Po can be far wider than the real one, as it is in PbTe and Bi₂Te₃.", "With spin–orbit coupling a gap in r²SCAN+rVV10 is usually too narrow, so it needn't be nearer the real one than the gap without."], "caution": "Some of these results are doubtful; see the notes after them.", "values": {"filled_shells": {"Cs 5p": {"electrons_per_atom": 6.0, "centre_eV": -9.97, "lower_mark_eV": -10.4, "upper_mark_eV": -9.5}, "K 3p": {"electrons_per_atom": 6.0, "centre_eV": -15.06, "lower_mark_eV": -15.1, "upper_mark_eV": -15.0}, "Au 5d": {"electrons_per_atom": 9.8, "centre_eV": -3.67, "lower_mark_eV": -4.0, "upper_mark_eV": -3.3}, "Bi 6s": {"electrons_per_atom": 1.8, "centre_eV": -9.61, "lower_mark_eV": -10.4, "upper_mark_eV": -8.4}, "Bi 6p": {"electrons_per_atom": 4.6, "centre_eV": -0.78, "lower_mark_eV": -2.8, "upper_mark_eV": -0.2}}, "shares_within_0.3_eV_of_the_valence_band_top_percent": {"Bi 6p": 83, "Au 5d": 6, "the rest": 11}, "shares_within_0.3_eV_of_the_conduction_band_bottom_percent": {"Bi 6s": 21, "Bi 6p": 12, "Au 5d": 4, "the rest": 63}, "shares_of_the_highest_filled_state_percent": {"Bi 6p": 87, "Au 5d": 6, "the rest": 7}, "shares_of_the_lowest_empty_state_percent": {"Bi 6s": 24, "Bi 6p": 6, "Au 5d": 5, "the rest": 65}}, "structure": {"cell": {"a": 6.249, "c": 29.63}, "sites": [["Cs", "3a", 0, 0, 0], ["Cs", "6c", 0, 0, 0.1391], ["K", "6c", 0, 0, 0.2846], ["Au", "3b", 0, 0, 0.5], ["Bi", "6c", 0, 0, 0.4072]], "relaxed_in": "r²SCAN+rVV10", "starting_structure": "a guess, made by putting other elements into another crystal's structure, and relaxing or resizing it with learned potentials"}, "ground_state": {"method": "r²SCAN+rVV10", "program": "our DFT code", "energy_above_hull_meV_per_atom": 0, "magnetic_order": "none"}, "notes_on_the_results": {"notes": ["Energies are from the valence-band top, and states are counted down to −12 eV, or −17 for Cs 5p, K 3p, Bi 6s and Bi 6p. A shell may have gaps between its marks, so its centre is a mean and needn't be a level. Weight in a distant band can pull a mark far out, and the centre too.", "The highest energy at which Cs 5p holds most of the states is −9.17 eV, and the next band begins 5.05 eV above that. The highest energy at which K 3p holds most of the states is −14.97 eV, and the next band begins 4.40 eV above that.", "The rest of the states lies in shells that aren't named, such as most elements' outer s, or in no orbital, as between the atoms. At the conduction-band bottom it is so large that the named shells are a poor description. Most metals' empty p shells aren't projected on, so their neighbours' counts and shares take in part of that weight."]}, "run_times": {"this_property": ["Our DFT code, r²SCAN+rVV10 single point with density of states (8 atoms, 5×5×5 k-mesh, 11×11×11 k-mesh for the density of states): 38 s on 16 vCPUs (Intel Xeon)."]}}